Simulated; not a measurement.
{"formula": "VS2Cl2", "space_group": "C2/m", "property": "effective masses", "method": {"name": "r²SCAN+rVV10 without spin–orbit coupling or phonons, as the bare bands' conductivity masses, averaged over each edge's carriers at 300 K", "program": "The DFT code and BoltzTraP2 26.3.1"}, "notes": ["The layers lie in the ab plane.", "A carrier's mass is the harmonic mean over directions.", "The distance to the next band is the least at one k-point, among the states within 0.1 eV of the edge.", "The moments are held in their order, which a real crystal may have lost at 300 K. Another order, even of nearly the same energy, can halve or double a heavy mass.", "The remaining notes are on the crystal's structure and ground state.", "Without a U, the gap in r²SCAN+rVV10 of a compound with moments on an open d shell can be several times too narrow.", "r²SCAN+rVV10 can choose the wrong magnetic order, or give one to a crystal that really has none."], "caution": "Some of these results are doubtful; see the notes after them.", "values": {"electron_mass_mₑ": 4.6, "electron_masses_by_direction_mₑ": {"at 12° from the normal to the bc plane": 3.5, "at 12° from c": 4.7, "along b": 6.4}, "electron_mass_within_layers_mₑ": 4.8, "electron_density_of_states_mass_mₑ": 3.9, "effective_density_of_conduction_states_at_300_K_per_cm3": 1.9e+20, "distance_to_the_next_conduction_band_of_its_spin_eV": 0.04, "hole_mass_mₑ": 6.5, "hole_masses_by_direction_mₑ": {"along b": 4.4, "normal to the bc plane": 6.0, "along c": 15}, "hole_mass_within_layers_mₑ": 5.2, "hole_density_of_states_mass_mₑ": 12, "effective_density_of_valence_states_at_300_K_per_cm3": 1.1e+21, "distance_to_the_next_valence_band_of_its_spin_eV": 0.0}, "structure": {"cell": {"a": 6.129, "b": 11.048, "c": 6.548, "beta": 112.01}, "sites": [["V", "4g", 0, 0.1394, 0], ["S", "4i", 0.1368, 0, 0.3103], ["S", "4i", 0.327, 0, 0.1236], ["Cl", "8j", 0.2229, 0.2116, 0.7694]], "relaxed_in": "r²SCAN+rVV10", "starting_structure": "a calculated one from the Alexandria database"}, "ground_state": {"method": "r²SCAN+rVV10", "program": "dft", "energy_above_hull_meV_per_atom": 39, "magnetic_order": "antiferromagnetic"}, "notes_on_the_results": {"notes": ["HSE06 puts a band edge in another valley, so the masses may differ from these.", "The gap of these bands, 1.41 eV, is well under HSE06's, 2.49, but HSE06 can overstate the gaps of such compounds, so either may be the nearer.", "The magnetic cell is twice as large as the crystal's primitive cell. That folds the bands, so the next band can be the same one, brought from another wavevector."], "on_the_method": {"known_error": "We have no test on magnets or on bands as narrow as its electrons' and holes', whose masses depend strongly on the functional, and whose real carriers often hop as small polarons."}}, "run_times": {"this_property": ["r²SCAN+rVV10 single point with band energies, 5 runs (20 atoms, 90 k-points, spin-polarised): from 12 s (bands at 9 k-points) to 87 s (bands at 320 k-points) on 16 vCPUs (Intel Xeon), summing to 4.3 min.", "BoltzTraP2, band interpolation and Boltzmann transport (20 atoms, 16 bands, 300 irreducible k-points): 5 s on 4 vCPUs (Intel Xeon).", "Together these used 69 vCPU-minutes."]}}